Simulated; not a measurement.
{"formula": "La2NBr2F", "space_group": "Ibam", "property": "point defect", "of": {"defect": "O on Br's site"}, "method": {"name": "r²SCAN supercell at one k-point, searched from several starting structures in PBEsol, corrected for its size, and set against HSE06's band edges", "program": "VASP 6.6.1, with our DFT code for the band edges and the permittivity, and pydefect 0.10.1 for the correction", "known_error": "Twenty-four acceptors' levels were 0.26 eV from measured ones on average, and mostly too deep; formation energies were 0.5 eV off for Schottky and Frenkel pairs, nearly all in halides, and a like calculation of neutral oxygen vacancies was 0.8 eV off."}, "notes": ["Charges from +1 to −1 were calculated, in a supercell of 60 atoms whose images lie 12.0 Å apart. There, at one mean-value k-point, away from Γ, VASP relaxed nine defect structures with PBEsol, and then, with r²SCAN, the best at each charge that the defect held. A relaxation stops, often at its first step in the second functional, once it is predicted to gain under 4 meV more in the first or 8 meV in the second, and that gain is counted. One that runs out of steps may have up to 50 meV left. The size correction (after Kumagai and Oba) uses a static permittivity of 12.2 to 18.1 by axis.", "Only the nearest neighbours are listed, so longer bonds may be left out.", "The remaining notes are on the crystal's structure and ground state.", "The gap of a halide in r²SCAN is typically 25 to 35% too narrow, by our tests."], "caution": "Some of these results are doubtful; see the notes after them.", "values": {"stable_charges": null, "transition_levels": null, "formation_energy_with_fermi_level_at_valence_band_top_eV": null, "formation_energy_with_fermi_level_in_mid_gap_eV": null}, "structure": {"cell": {"a": 6.016, "b": 14.862, "c": 5.983}, "sites": [["La", "8j", 0.2154, 0.0838, 0], ["N", "4a", 0, 0, 0.25], ["Br", "8j", 0.2323, 0.3193, 0], ["F", "4b", 0.5, 0, 0.25]], "relaxed_in": "r²SCAN", "starting_structure": "a calculated one, made by putting other elements into a structure from the Materials Project or the Crystallography Open Database and relaxing it with the learned potential PET-OMat"}, "ground_state": {"method": "r²SCAN", "program": "our DFT code", "energy_above_hull_meV_per_atom": 0, "magnetic_order": "none"}, "notes_on_the_results": {"notes": ["The band edges are HSE06's, by our DFT code, 3.8 eV apart. Aligned by the mean electrostatic potential, HSE06's valence-band top lies 0.42 eV below r²SCAN's, and its conduction-band bottom 0.27 eV above r²SCAN's, whose gap is 3.07 eV with the supercell's settings. Unless it is said below, a deep level stays put while those edges move, so its depth changes by that edge's shift.", "The defect's levels aren't settled, since at a charge of +1 a run didn't finish or didn't settle.", "The study goes on without counting those runs of the defect, so none of the numbers below is settled. As the Fermi level rises through the gap, the defect's charge goes from +1 to −1. (+1/−1) lies 1.68 eV above the valence-band top and 2.08 eV below the conduction-band bottom. It takes more than one electron at once (negative U), and there the charge 0 lies 0.21 eV higher with its hole self-trapped (and its self-interaction taken out). A missing state could only deepen the acceptor level.", "At a charge of −1, it has 3 La at 2.19 to 3.69 Å, 2 N at 2.76 to 3.34 Å, 1 F at 3.21 Å and 2 Br at 3.40 to 3.47 Å, where Br had 6 La at 3.24 to 3.94 Å, 2 F at 3.38 Å, 2 N at 3.47 Å and 4 Br at 3.64 Å (of which 3 La are now 3.94 to 4.15 Å away, 2 Br are now 4.32 to 4.34 Å away and 1 F is now 3.84 Å away), and lies 1.1 Å off the site. At a charge of +1, it has 2 N at 1.49 to 2.80 Å, 3 La at 2.36 to 2.55 Å and 2 F at 2.69 to 3.37 Å, where Br had 6 La at 3.24 to 3.94 Å, 2 F at 3.38 Å, 2 N at 3.47 Å and 4 Br at 3.64 Å (of which 3 La are now 3.97 to 5.22 Å away and 4 Br are now 4.03 to 5.06 Å away), and lies 1.9 Å off the site.", "Formation energy, not settled: 2.40 eV with the Fermi level in mid-gap (0.91 eV at the valence-band top and 0.51 eV at the conduction-band bottom), under the conditions of growth that favour the defect most, with chemical potentials, counted from the elements at 0 K, of −4.88 eV for O and −2.91 eV for Br, in equilibrium with N₂ gas at 1000 K and 1 bar, solid LaOF from the Materials Project and solid La₂ONBr (structure by analogy).", "At a charge of 0 the defect can capture an electron from the conduction-band bottom, which frees 2.29 eV. Its luminescence isn't settled, since its levels aren't, so these numbers are only for information. The atoms then move, by 5.5 amu^½ Å in mass-weighted distance, and give 1.28 eV to phonons, so the emission peaks at 1.01 eV. Of that relaxation, 0.26 eV is the correction for the cell's size, mostly for the ions' polarisation beyond it. The motion and its forces are only those within the cell. By the forces that set off that motion, the phonons' mean energy is 45 meV, and so the Huang–Rhys factor is 29. That makes the band 0.56 eV wide at half its height in the cold, and 0.67 eV at 300 K. The two states' parabolas cross 0.20 eV up, which is the classical barrier to capture without light. Any error in HSE06's gap passes into these energies. This capture is at the level (0/−1), 1.47 eV above the valence-band top and 2.29 eV below the conduction-band bottom. That isn't among the levels above, since the state at a charge of 0 misses being stable by 0.21 eV where it comes nearest. In that state the hole traps itself. 36% of its orbital is on one N, with 34% on one O and 16% on one La nearby. The N's 4 bonds to La, of 2.23 to 2.39 Å, lengthen by between 0.01 and 0.07 Å.", "At a charge of +1 at least one starting structure didn't settle, or rearranged the whole cell, and is left out. Much of the conduction-band bottom lies on La, whose 4f levels r²SCAN misplaces, so the defect's levels are less sure than usual."]}, "run_times": {"this_property": ["Our DFT code, r²SCAN single point (12 atoms, 32 k-points): 9 s on 4 vCPUs (Intel Xeon).", "Our DFT code, HSE06 single point with band energies (12 atoms, 32 k-points, bands at 1 k-point): 82 s on 16 vCPUs (Intel Xeon).", "Our DFT code, r²SCAN single point with band energies (12 atoms, 64 k-points, bands at 4 k-points): 17 s on 4 vCPUs (Intel Xeon).", "Our DFT code, r²SCAN DFPT Γ-point phonons, permittivity and Born charges with their ground state (12 atoms, 32 k-points, further k-points of its own for the field's response): 37 s on 16 vCPUs (Intel Xeon).", "pydefect, finite-size charge corrections, 10 runs: 2 to 3 s each on 4 vCPUs (AMD EPYC), summing to 26 s.", "Its runs, timed or not, include those on the perfect crystal, and any on an element, but not those behind its hull of competing phases."]}}